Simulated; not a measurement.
{"formula": "RbTlCaF4", "space_group": "I4mm", "property": "spin–orbit splittings at the band edges", "method": {"name": "r²SCAN with spin–orbit coupling", "program": "dft", "known_error": "In our tests on 11 semiconductors with no atom heavier than tellurium, r²SCAN's split-off energies were typically 5% under the measured ones (in Carrier and Wei, arXiv:cond-mat/0403409), while its gaps are usually too narrow, and its spin splittings have had only one test against measurement (Sakano et al., arXiv:1205.3005)."}, "notes": ["The bands, and so the gap, were made self-consistent with spin–orbit coupling, with no atom moved.", "Coordinates of k are in the reciprocal axes of the conventional cell.", "The remaining notes are on the crystal's structure and ground state.", "Without spin–orbit coupling, the gap in r²SCAN of a halide of Tl or Pb is typically about 10% too narrow.", "With spin–orbit coupling a gap in r²SCAN is usually too narrow, so it needn't be nearer the real one than the gap without."], "structure": {"cell": {"a": 4.415, "c": 13.915}, "sites": [["Rb", "2a", 0, 0, 0], ["Tl", "2a", 0, 0, 0.2995], ["Ca", "2a", 0, 0, 0.6461], ["F", "2a", 0, 0, 0.4819], ["F", "2a", 0, 0, 0.8064], ["F", "4b", 0, 0.5, 0.1405]], "relaxed_in": "r²SCAN", "starting_structure": "a calculated one from the Alexandria database"}, "values": {"r²SCAN_gap_without_the_coupling_eV": 4.68, "r²SCAN_gap_with_the_coupling_eV": 4.41, "valence_top_at": "near k = (0.51, 0, 0.01)", "conduction_bottom_at": "near k = (0.49, 0, 0.57)", "valence_spin_splitting_meV": 5, "conduction_spin_splitting_meV": 9, "conduction_spin_splitting_coefficient_α_eV_Å": 0.28}, "ground_state": {"method": "r²SCAN", "program": "dft", "energy_above_hull_meV_per_atom": 42, "magnetic_order": "none"}, "notes_on_the_results": {"notes": ["Without the coupling, neither edge is a threefold level that lies clear of the other bands, so no split-off energy is given.", "Spins at the valence edge: the band's two branches lie 5.0 meV apart. The edge is a valley away from the k-points at which time reversal makes them meet, so it has no linear coefficient.", "Spins at the conduction edge: the band's two branches lie 9.0 meV apart. The edge lies 0.036 Å⁻¹ from the zone-boundary point k = (0.5, 0, 0.5), where time reversal makes them meet, and 2.2 meV lower than the band there. Near that point they part by 2αk, with a linear coefficient α of 0.28 eV Å roughly along [1 0 0], 0.05 along [0 1 0], and next to nothing at right angles to both. The edge's offset is partly in a direction with less splitting, and parts the levels only as 0.016 Å⁻¹ would at the largest α. The spins keep mostly to one axis, along [0 1 0]. Their component along it makes up 97% of their squared length, with each direction of k weighted by its splitting squared. The points that are equivalent to it, or nearly, have other axes, and over them all the share is 49%. Rashba's pattern makes up 59% of the spins' squared length, with the same weights."]}, "run_times": {"this_property": ["r²SCAN+SOC single point with band energies (7 atoms, 75 k-points, with a search for the band edges over many further k-points): 9 s on 16 vCPUs (AMD EPYC)."]}}